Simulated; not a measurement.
{"formula": "MgMnFeO4", "space_group": "P4_122", "property": "band gap", "method": {"name": "HSE06, without phonons or spin–orbit coupling", "program": "dft", "known_error": "In our tests on 44 magnetic insulators of 3d metals, HSE06 missed the measured gap, mostly an edge of absorption, by 0.7 eV on average, and was usually too wide."}, "notes": ["The least direct gap is taken within one spin.", "The remaining notes are on the crystal's structure and ground state.", "r²SCAN+U can choose the wrong magnetic order, or give one to a crystal that really has none."], "values": {"band_gap_eV": 2.26, "gap_type": "indirect", "valence_top_at": "A", "conduction_bottom_at": "M", "least_direct_gap_eV": 2.34, "least_direct_gap_at": "M", "sizes_of_the_largest_moments_within_atomic_spheres_μB": {"Fe": 4.01, "Mn": 3.36, "O": 0.18}}, "structure": {"cell": {"a": 5.857, "c": 8.847}, "sites": [["Mg", "4c", 0.2453, 0.2453, 0.375], ["Mn", "4a", 0, 0.2525, 0], ["Fe", "4b", 0.5, 0.2485, 0], ["O", "8d", 0.0287, 0.2436, 0.7525], ["O", "8d", 0.2447, 0.482, 0.9885]], "relaxed_in": "r²SCAN+U (U = 1.7 eV on Mn and 2.5 eV on Fe)", "starting_structure": "a calculated one from the Open Quantum Materials Database"}, "ground_state": {"method": "r²SCAN+U", "program": "dft", "energy_above_hull_meV_per_atom": 37, "band_gap_eV": 0.88, "magnetic_order": "ferrimagnetic"}, "notes_on_the_results": {"notes": ["Both edges belong to the minority spin."]}, "run_times": {"this_property": ["HSE06 single point (28 atoms, 32 k-points, spin-polarised): 58 s on 16 vCPUs (AMD EPYC)."]}}